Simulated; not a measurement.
{"formula": "VAl12", "space_group": "Im-3", "property": "magnetic ground state among collinear orders", "method": {"name": "r²SCAN", "program": "dft", "known_error": "On metals of V to Ni other than oxides and halides in our tests, it told rightly whether a magnet has a net moment or is an antiferromagnet in 82 of 96, made strong magnets' net moments 14% too large on average, and gave moments to 13 of 22 that have no magnetic order. Its competing phases and elements may have used one too. Put on one zero, their energies agreed within 0.13 meV per atom in nine of ten, but about one magnetic run in fifty ended in another state."}, "notes": ["The moments are spins alone, and a site's is that within a sphere whose radius is about 0.4 of its atom's shortest bond.", "Moments that are too large can reverse the polarisation's sign, as they do in iron.", "In our tests r²SCAN made most magnetic metals' net moments too large, a few by over half. A weak moment can be several times too large, and even a large one may not be real."], "caution": "Some of these results are doubtful; see the notes after them.", "structure": {"cell": {"a": 7.524}, "sites": [["V", "2a", 0, 0, 0], ["Al", "24g", 0, 0.1863, 0.3066]], "relaxed_in": "r²SCAN", "starting_structure": "a calculated one, made by putting other elements into a structure from the Materials Project or the Crystallography Open Database and relaxing it with the learned potential PET-OMat"}, "values": {"magnetic_order": "ferromagnetic", "kind_of_order_is_decided_in_this_method": true, "net_moment_μB_per_formula_unit": 1.58, "magnetisation_T": 0.087, "site_moments_μB": {"V": 1.26}, "spin_polarisation_at_fermi_level_percent": -42, "list_of_orders": [{"order": "parallel spins", "energy_meV_per_magnetic_atom": 0}, {"order": "spins opposed in 1/4 of the V–V pairs at 6.52 Å", "energy_meV_per_magnetic_atom": 31}, {"order": "spins opposed in half of the V–V pairs at 6.52 Å (0.9 μB on V)", "energy_meV_per_magnetic_atom": 59}, {"order": "no moments", "energy_meV_per_magnetic_atom": 73}]}, "ground_state": {"method": "r²SCAN", "program": "dft", "energy_above_hull_meV_per_atom": 35}, "notes_on_the_results": {"notes": ["By their coarse meshes of k-points, the list's energies can be several meV off.", "The polarisation is averaged over about 0.1 eV, and is negative since it favours the minority spin.", "This is the lowest state found from five collinear starts. The list's distances and energies, per V, are from rougher runs with fewer k-points, on the structure relaxed from parallel spins. With the two compared states relaxed and with the full k-points, the best other state of short period lies 67 meV per V higher. An order that turns over less often, as with two layers up and two down, lies closer to parallel spins, at +44 meV per V with the full k-points, but isn't counted as the best other state."]}}